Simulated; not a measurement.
{"material": "amorphous SiO₂/largely crystalline HfO₂ with an oxide layer of 75% Rb and 25% Ge", "family": "dipole layers between amorphous silica and largely crystalline hafnia", "design": {"dopant": "Rb", "codopant": "Ge", "share": 25}, "added_cations_1e14_per_cm2": {"Ge": 1.81, "Rb": 5.44}, "method": "Learned potentials made this structure. NEP89 quenched the two films, and PET-MAD relaxed them, and then, with every mass set to 25 u, melted the middle of the stack at 5000 K, held it at 3200 K for 4.5 ps, cooled it to 1400 K in 9 ps and then to 100 K, and relaxed it. r²SCAN at 500 eV (PAW, Γ point, dipole correction) then relaxed it for up to 12 steps, towards 0.12 eV/Å. Atoms tagged 0 stayed where the potentials put them, and those tagged 2 moved as one body. The undoped stacks' and crystalline oxides' values were calculated beforehand in the DFT code, with the same PAW files. A threshold shift is the vacuum step of a blank, which is the same stack with a layer of HfO₂, less this stack's.", "check_against_measurements": "This method missed its check: for six elements, differences between mean shifts were 0.32 V off, where 0.25 was allowed and predicting no change gives 0.44. That supports a large change's direction, and not its size. The other quantities are unchecked. No measured shift was compared for Ge. No measured shift was compared for Rb.", "limits": "There is no silicon channel, gate metal or fixed charge, and the layer was put at the interface by hand. The potentials have no explicit long-range electrostatics. PET-MAD's energies favour large dipoles more than r²SCAN's do, so it probably exaggerates differences between layers. The slab's free faces can set its gap. The melt's height is fixed by an assumed volume for each oxide, which the added thickness mostly repeats.", "note": "This is one small glass. Its step scatters from glass to glass by 0.6 to 1.2 V, depending on the layer, so only the mean of many is a prediction. A state's shares are as the DFT code divides it among the atoms, and another division would give other shares.", "zero_of_the_shifts": "The blank only adds HfO₂ to HfO₂, which should shift nothing, yet its vacuum step lies 0.26 ± 0.05 V from that of the stack with no layer, for an unknown cause. So the zero of these shifts is unsure by about that much, and those from the blank were mostly more negative than the measured ones.", "threshold_shift_of_all_cells_V": {"mean": -1.638, "standard_error": 0.102, "cells": 123, "mean_from_the_stack_with_no_layer": -1.373}, "r2SCAN": {"vacuum_step_hafnia_less_silica_eV": 0.28, "slab_gap_eV": 3.374, "highest_filled_state_shares": {"Si": 0.0, "O": 0.95, "Hf": 0.04, "Ge": 0.0, "Rb": 0.01}, "lowest_empty_state_shares": {"Si": 0.13, "O": 0.6, "Hf": 0.05, "Ge": 0.12, "Rb": 0.1}, "threshold_shift_V": -1.881, "largest_force_left_eV_per_angstrom": 0.097, "dopants": {"Ge": {"effective_coordination_number": 3.92, "oxygen_bond_angstrom": 1.765, "share_of_its_oxygens_on_Si": 0.5, "share_of_its_oxygens_on_Hf": 0.38}, "Rb": {"effective_coordination_number": 4.6, "oxygen_bond_angstrom": 2.876, "share_of_its_oxygens_on_Si": 0.54, "share_of_its_oxygens_on_Hf": 0.58}}, "Si_O_Si_bridges": 43, "oxygens_on_one_Si": 10, "O_O_bonds": 0}, "structure_from_the_learned_potentials": {"cell_angstrom": [10.5, 10.5, 29.0], "elements": "Si Si Si Si O Si O O O O O O O O Si O Si O O O O Si Si O Si O Si Si O Si O Si O O Si O O Si Si O Si O O O Si O Si O O O O O O O O Si O O O Si O O O O O O Si O O O Si O O O O Hf Hf Hf O O Hf O Hf O Hf O O Hf O O Hf Hf O O Hf Hf O O Hf Hf O O O O Hf O O Hf O Hf O O Hf O O O O O O O Hf O O O O Hf Hf O O O O O Hf Hf O O O O O O O O Hf Hf Ge Rb O Rb Ge Rb O O O O Rb Rb O Rb O", "tags": "101101010100101010011001100100000010100100011100110111110010110101011110122222222111122111122121111111221112212121212212111211212211122212122222111111111111111", "positions_angstrom": [[4.923, 3.726, 15.211], [0.029, 0.477, 6.05], [5.258, 1.099, 10.875], [1.351, 1.12, 9.733], [0.359, 4.674, 5.41], [9.525, 2.687, 10.733], [9.82, 3.483, 7.432], [9.126, 1.268, 11.401], [0.684, 6.24, 7.62], [6.749, 0.578, 11.261], [0.181, 1.954, 5.398], [3.672, 9.9, 7.702], [9.873, 7.616, 9.856], [10.15, 7.222, 5.421], [4.574, 3.855, 9.347], [7.643, 7.976, 5.499], [10.272, 6.283, 8.979], [6.54, 6.491, 7.297], [8.519, 3.264, 5.13], [4.724, 10.442, 9.908], [9.2, 6.731, 12.429], [5.299, 6.483, 8.309], [2.772, 0.63, 7.1], [3.157, 9.116, 12.466], [8.222, 0.002, 10.94], [7.267, 3.893, 7.352], [9.726, 9.904, 8.57], [2.087, 5.189, 10.833], [4.418, 3.445, 7.801], [9.18, 8.419, 5.926], [9.658, 9.838, 5.25], [4.358, 3.107, 6.231], [4.987, 6.878, 5.219], [2.139, 1.494, 8.328], [0.368, 3.817, 12.916], [1.559, 10.446, 6.258], [3.45, 3.438, 14.497], [0.732, 6.16, 5.99], [6.57, 6.749, 5.709], [5.12, 7.949, 9.019], [3.713, 6.039, 5.881], [9.44, 8.628, 7.545], [3.912, 6.239, 7.485], [5.227, 2.602, 10.192], [4.069, 9.206, 9.112], [2.717, 6.598, 11.415], [8.556, 4.02, 8.307], [9.779, 0.637, 7.494], [4.516, 1.144, 12.316], [0.524, 2.262, 13.362], [2.232, 6.563, 5.488], [0.417, 2.426, 9.974], [5.49, 5.248, 9.387], [8.754, 9.214, 11.749], [8.392, 3.175, 9.675], [9.743, 7.867, 11.513], [7.074, 5.351, 5.059], [8.817, 5.601, 8.63], [9.56, 3.813, 11.91], [9.993, 3.36, 5.821], [0.74, 5.454, 9.987], [2.19, 0.887, 11.09], [3.708, 4.437, 5.533], [0.506, 10.218, 9.508], [3.584, 1.677, 6.142], [0.534, 4.499, 14.358], [7.146, 3.866, 5.727], [3.179, 4.33, 9.999], [2.75, 8.674, 9.891], [8.345, 10.147, 9.382], [2.327, 8.197, 11.395], [5.812, 2.971, 5.497], [2.867, 3.148, 18.938], [0.728, 6.614, 23.888], [7.731, 6.614, 23.881], [4.231, 10.495, 22.411], [5.98, 2.66, 23.511], [7.73, 10.497, 22.412], [5.98, 4.13, 22.118], [9.482, 6.659, 21.926], [9.479, 2.659, 23.518], [6.565, 0.658, 17.977], [1.733, 2.69, 14.954], [7.688, 0.135, 20.272], [0.663, 9.346, 18.613], [5.981, 6.658, 21.926], [9.481, 4.131, 22.127], [4.262, 4.542, 18.441], [6.103, 5.649, 18.35], [4.211, 5.551, 20.234], [7.849, 9.321, 18.583], [7.731, 5.245, 22.408], [7.726, 3.807, 23.938], [0.75, 5.467, 20.233], [0.73, 5.247, 22.414], [7.567, 4.256, 18.663], [9.496, 5.114, 18.297], [7.812, 7.995, 20.105], [0.943, 4.209, 18.47], [2.359, 1.404, 19.714], [9.471, 8.099, 18.135], [7.805, 0.585, 15.489], [2.477, 1.411, 21.929], [2.479, 9.383, 22.127], [9.477, 1.399, 19.848], [0.692, 0.163, 20.333], [4.45, 4.63, 16.474], [0.728, 10.497, 22.414], [5.982, 1.407, 21.928], [5.903, 7.126, 19.757], [2.476, 6.662, 21.93], [2.439, 5.579, 18.185], [4.23, 5.246, 22.41], [7.776, 3.165, 16.962], [4.232, 6.612, 23.884], [5.437, 2.227, 15.769], [9.479, 9.382, 22.122], [4.231, 3.805, 23.937], [4.248, 0.652, 20.145], [5.981, 9.38, 22.122], [6.08, 1.459, 19.808], [6.249, 8.347, 18.115], [7.837, 5.463, 20.318], [0.73, 1.365, 23.889], [1.978, 0.363, 18.125], [9.512, 6.721, 19.789], [2.48, 2.659, 23.514], [0.487, 2.651, 19.636], [7.729, 9.056, 23.939], [0.727, 9.057, 23.939], [0.676, 8.015, 20.145], [5.657, 3.159, 18.931], [2.477, 7.019, 19.71], [2.479, 7.91, 23.515], [4.231, 9.054, 23.938], [0.73, 3.807, 23.941], [2.383, 0.717, 14.236], [7.73, 1.364, 23.888], [4.159, 8.071, 19.856], [4.229, 1.363, 23.883], [2.48, 4.132, 22.125], [9.479, 1.41, 21.932], [5.98, 7.908, 23.511], [9.479, 7.908, 23.512], [6.975, 1.654, 16.512], [6.593, 5.928, 12.042], [1.673, 4.278, 12.068], [8.544, 5.593, 15.358], [2.945, 0.399, 12.638], [7.346, 2.299, 13.422], [7.93, 2.67, 19.856], [5.977, 4.434, 14.258], [9.494, 0.19, 18.263], [2.048, 8.118, 17.971], [4.181, 9.721, 17.047], [10.019, 10.149, 14.358], [0.784, 8.387, 11.852], [2.437, 6.367, 15.423], [1.097, 3.219, 16.722]]}, "structure_after_r2SCAN": {"cell_angstrom": [10.5, 10.5, 29.0], "elements": "Si Si Si Si O Si O O O O O O O O Si O Si O O O O Si Si O Si O Si Si O Si O Si O O Si O O Si Si O Si O O O Si O Si O O O O O O O O Si O O O Si O O O O O O Si O O O Si O O O O Hf Hf Hf O O Hf O Hf O Hf O O Hf O O Hf Hf O O Hf Hf O O Hf Hf O O O O Hf O O Hf O Hf O O Hf O O O O O O O Hf O O O O Hf Hf O O O O O Hf Hf O O O O O O O O Hf Hf Ge Rb O Rb Ge Rb O O O O Rb Rb O Rb O", "tags": "101101010100101010011001100100000010100100011100110111110010110101011110122222222111122111122121111111221112212121212212111211212211122212122222111111111111111", "positions_angstrom": [[5.192, 3.617, 15.272], [0.029, 0.477, 6.05], [5.292, 1.098, 10.859], [1.366, 1.107, 9.74], [0.359, 4.674, 5.41], [9.571, 2.688, 10.757], [9.82, 3.483, 7.432], [9.164, 1.247, 11.368], [0.684, 6.24, 7.62], [6.777, 0.566, 11.244], [0.181, 1.954, 5.398], [3.672, 9.9, 7.702], [9.911, 7.61, 9.848], [10.15, 7.222, 5.421], [4.592, 3.857, 9.343], [7.643, 7.976, 5.499], [10.282, 6.264, 8.987], [6.54, 6.491, 7.297], [8.519, 3.264, 5.13], [4.746, 10.44, 9.898], [9.29, 6.719, 12.421], [5.299, 6.483, 8.309], [2.772, 0.63, 7.1], [3.226, 9.086, 12.415], [8.246, -0.012, 10.932], [7.267, 3.893, 7.352], [9.726, 9.904, 8.57], [2.094, 5.162, 10.814], [4.418, 3.445, 7.801], [9.18, 8.419, 5.926], [9.658, 9.838, 5.25], [4.358, 3.107, 6.231], [4.987, 6.878, 5.219], [2.139, 1.494, 8.328], [0.5, 3.715, 12.952], [1.559, 10.446, 6.258], [3.696, 3.305, 14.605], [0.732, 6.16, 5.99], [6.57, 6.749, 5.709], [5.138, 7.958, 8.999], [3.713, 6.039, 5.881], [9.44, 8.628, 7.545], [3.912, 6.239, 7.485], [5.25, 2.6, 10.171], [4.085, 9.21, 9.106], [2.7, 6.586, 11.371], [8.556, 4.02, 8.307], [9.779, 0.637, 7.494], [4.551, 1.137, 12.292], [0.675, 2.164, 13.36], [2.232, 6.563, 5.488], [0.449, 2.422, 9.976], [5.507, 5.248, 9.378], [8.78, 9.196, 11.733], [8.439, 3.205, 9.701], [9.79, 7.87, 11.506], [7.074, 5.351, 5.059], [8.817, 5.601, 8.63], [9.653, 3.755, 11.98], [9.993, 3.36, 5.821], [0.732, 5.402, 9.977], [2.225, 0.845, 11.074], [3.708, 4.437, 5.533], [0.512, 10.213, 9.494], [3.584, 1.677, 6.142], [0.732, 4.398, 14.389], [7.146, 3.866, 5.727], [3.186, 4.335, 9.953], [2.759, 8.664, 9.857], [8.345, 10.131, 9.371], [2.354, 8.189, 11.366], [5.812, 2.971, 5.497], [3.326, 2.978, 18.946], [1.206, 6.45, 23.946], [8.209, 6.45, 23.939], [4.709, 10.331, 22.469], [6.458, 2.496, 23.569], [8.208, 10.333, 22.47], [6.458, 3.966, 22.177], [9.961, 6.495, 21.984], [9.958, 2.495, 23.576], [7.013, 0.533, 18.018], [1.935, 2.624, 14.982], [8.163, -0.02, 20.318], [1.141, 9.19, 18.671], [6.46, 6.494, 21.984], [9.959, 3.966, 22.185], [4.722, 4.382, 18.498], [6.574, 5.486, 18.376], [4.697, 5.385, 20.282], [8.328, 9.16, 18.646], [8.209, 5.081, 22.466], [8.204, 3.643, 23.997], [1.204, 5.301, 20.3], [1.209, 5.083, 22.472], [8.034, 4.099, 18.722], [9.957, 4.964, 18.363], [8.297, 7.846, 20.169], [1.401, 4.054, 18.57], [2.836, 1.247, 19.77], [9.946, 7.932, 18.182], [8.096, 0.527, 15.454], [2.955, 1.247, 21.987], [2.957, 9.219, 22.185], [9.956, 1.232, 19.916], [1.172, -0.005, 20.383], [4.802, 4.566, 16.52], [1.206, 10.333, 22.472], [6.46, 1.243, 21.986], [6.397, 6.943, 19.812], [2.955, 6.497, 21.988], [2.891, 5.421, 18.286], [4.708, 5.082, 22.468], [8.171, 3.056, 16.974], [4.71, 6.448, 23.942], [5.765, 2.147, 15.849], [9.958, 9.218, 22.18], [4.709, 3.641, 23.995], [4.726, 0.516, 20.189], [6.459, 9.215, 22.18], [6.555, 1.312, 19.87], [6.752, 8.173, 18.154], [8.28, 5.318, 20.365], [1.208, 1.201, 23.947], [2.453, 0.21, 18.185], [9.982, 6.565, 19.85], [2.958, 2.495, 23.572], [0.966, 2.482, 19.706], [8.207, 8.892, 23.997], [1.205, 8.893, 23.998], [1.148, 7.854, 20.199], [6.123, 3.013, 19.0], [2.96, 6.864, 19.788], [2.957, 7.746, 23.573], [4.709, 8.89, 23.996], [1.209, 3.643, 23.999], [2.519, 0.649, 14.244], [8.209, 1.2, 23.946], [4.653, 7.898, 19.909], [4.708, 1.199, 23.941], [2.958, 3.968, 22.183], [9.958, 1.246, 21.99], [6.459, 7.744, 23.569], [9.957, 7.744, 23.57], [7.33, 1.562, 16.558], [6.696, 5.862, 12.111], [1.747, 4.219, 12.041], [8.726, 5.483, 15.46], [3.002, 0.363, 12.621], [7.475, 2.17, 13.457], [8.42, 2.508, 19.882], [6.187, 4.318, 14.248], [9.966, 0.038, 18.306], [2.523, 7.962, 18.027], [4.664, 9.552, 17.132], [10.231, 10.044, 14.361], [0.819, 8.426, 11.822], [2.726, 6.252, 15.66], [1.427, 3.105, 16.776]]}, "run_times": ["melt and quench of 2 cells with the learned potential PET-MAD, 64 runs (159 atoms): 2,054 to 6,371 s each on 4 vCPUs (AMD EPYC, Intel Xeon).", "r²SCAN relaxation, 125 runs (159 atoms): 105 to 773 s each on 16 vCPUs (AMD EPYC, Intel Xeon).", "HSE06 single point, 4 runs (159 atoms): 440 to 1,208 s each on 16 vCPUs (AMD EPYC, Intel Xeon)."]}